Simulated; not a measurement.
{"formula": "PbS", "space_group": "Fm-3m", "property": "a dopant's or impurity's charge states, levels and formation energy", "of": {"defect": "interstitial P"}, "series": ["Guests between the atoms in PbS (Fm-3m)", "P between the atoms in different crystals"], "results": {"r²SCAN+rVV10": {"method": {"name": "r²SCAN+rVV10 supercell at one k-point, searched from several starting structures in PBEsol, corrected for its size, and set against HSE06's band edges, with the energies of the states that are stable or nearly so from a larger supercell of 128 atoms at four k-points", "program": "VASP 6.6.1 for the supercells and the alignment of the band edges, and our DFT code for the host's permittivities, gap in HSE06 and competing phases, with our own scripts for the search, the relaxations and the size correction", "known_error": "As it's run here, against 10 measured levels of interstitials (all in Si or Ge), this method was 0.08 eV off on average, or 7% of the gap (18% at worst), where guessing mid-gap is 27% off. Any that it didn't find in the gap (2) count as at its edge. That passed our mark. For impurities of all sorts it missed our pass mark in Ge, since it lacked over a fifth of the levels and it often mistook the change from one guest to another: 29 levels were 24% of the gap off on average, and mostly too high. The tests of the method as it's run here weren't blind: the calculation, and our rules for which values count, were refined after results on those cases had been seen, though nothing was fitted to them. Formation energies were checked only for 8 interstitial 3d metals in Si, and were 0.43 eV (16%) from measured ones on average, and mostly too low.", "formation_energies": "They are VASP's, all lowered by 0.04 eV, which is our DFT code's difference from it on single points at a charge of −1, each with its own elements. That is because VASP's PAW files here are lighter."}, "values": {"host_band_gap_in_HSE06_eV": 0.8, "stable_charges": [3, -1], "further_charges_may_be_stable": true, "transition_levels": [{"charges": "+3/-1", "above_valence_band_eV": 0.39, "below_conduction_band_eV": 0.42}], "formation_energy_with_fermi_level_at_valence_band_top_eV": {"+3": 1.42, "0": 2.66, "-1": 2.96}, "formation_energy_with_fermi_level_in_mid_gap_eV": 2.56, "growth_for_these_energies": {"favours_the_defect": "most", "chemical_potentials_from_elements_at_0_K_eV": {"P": 0.0}, "in_equilibrium_with": ["elemental P"]}, "capture_of_a_carrier": {"check_of_the_relaxation_energy": {"method": "r²SCAN+rVV10 in VASP, on its own structures, corrected for each cell's size", "in_the_first_supercell_at_one_k_point_eV": 0.22, "in_128_atoms_with_four_k_points_eV": 0.21}, "charge_before": 0, "captures": "electron", "zero_phonon_line_eV": 0.5, "relaxation_energy_eV": 0.22, "mean_phonon_energy_meV": 20, "huang_rhys_factor": null, "classical_barrier_to_nonradiative_capture_eV": 0.09, "emission_peak_if_radiative_eV": 0.28, "emission_width_at_300_K_eV": 0.26}}, "bader_charges": {"method": "Bader's partition of r²SCAN+rVV10's density in our DFT code, on VASP's structures and spins, in units of e. They are usually much smaller than formal charges.", "by_the_cell's_charge": {"+3": {"guest": 0.97, "nearest_neighbours": [{"element": "S", "count": 3, "mean_charge": -0.87, "in_the_perfect_crystal": -1.06}]}, "−1": {"guest": -0.22, "nearest_neighbours": [{"element": "S", "count": 1, "mean_charge": -0.97, "in_the_perfect_crystal": -1.06}]}}}, "second_code": {"method": "Our DFT code repeated the stable states in r²SCAN+rVV10 as single points on VASP's structures and spins, with its own PAW files and its own energies of the elements. It then searched each for a lower electronic state, with the spin free and the atoms held. The structures, the band edges, any change in a larger supercell and any hydrogen-like estimate are taken from the first calculation, so those aren't checked.", "levels_above_valence_band": {"(+3/−1)": {"VASP_eV": 0.39, "dft_eV": 0.38, "difference_as_percent_of_the_gap": -1.2}}, "formation_energy_from_the_elements_in_mid_gap": {"VASP_eV": 2.6, "dft_eV": 2.56, "difference_as_percent": -1.5}, "search_by_charge": {"+3": "It found no state more than 0.05 eV lower.", "−1": "It found no state more than 0.05 eV lower."}}}, "HSE06": {"method": {"name": "HSE06 supercell at one k-point, with the atoms relaxed from where r²SCAN+rVV10 left them after a search in PBEsol, and corrected for its size, with r²SCAN+rVV10's changes of energy in a larger supercell of 128 atoms at four k-points", "program": "Our DFT code, after the semilocal runs in VASP 6.6.1, with our own scripts for the search, the relaxations and the size correction", "known_error": "As it's run here, against 9 measured levels of interstitials (all in Si or Ge), this method was 0.13 eV off on average, or 12% of the gap (28% at worst), where guessing mid-gap is 26% off. Any that it didn't find in the gap (2) count as at its edge. That missed our pass mark, since it lacked over a fifth of the levels. It gave no value for 1 more. For impurities of all sorts it missed our pass mark in Ge, since it lacked over a fifth of the levels and it often mistook the change from one guest to another: 30 levels were 24% of the gap off on average, and mostly too high. The tests of the method as it's run here weren't blind: the calculation, and our rules for which values count, were refined after results on those cases had been seen, though nothing was fitted to them."}, "values": {"host_band_gap_eV": 0.8, "stable_charges": [3, -1], "further_charges_may_be_stable": true, "transition_levels": [{"charges": "+3/-1", "above_valence_band_eV": 0.44, "below_conduction_band_eV": 0.37}]}, "second_code": {"method": "For a random sample, VASP repeated this study in HSE06 with its own PAW files, from the same structures of r²SCAN's, which it relaxed. It shares the host's gap, the step from the supercell's k-point to the valence-band top, the permittivity and r²SCAN's changes in a larger supercell. It tried only the spins that r²SCAN had, and made no search for a lower state.", "levels_above_valence_band": {"(+3/−1)": {"dft_eV": 0.44, "VASP_eV": 0.47, "difference_as_percent_of_the_gap": 3.5}}, "formation_energy_from_the_elements_in_mid_gap": {"dft_eV": 2.49, "VASP_eV": 2.39, "difference_as_percent": -4.3}}}, "DD-RSH-CAM": {"method": {"name": "DD-RSH-CAM supercell at one k-point, with the atoms relaxed from where r²SCAN+rVV10 left them after a search in PBEsol, and corrected for its size, with r²SCAN+rVV10's changes of energy in a larger supercell of 128 atoms at four k-points", "program": "Our DFT code, after the semilocal runs in VASP 6.6.1, with our own scripts for the search, the relaxations and the size correction", "known_error": "As it's run here, against 9 measured levels of interstitials (all in Si or Ge), this method was 0.23 eV off on average, or 20% of the gap (54% at worst), and mostly too high, where guessing mid-gap is 26% off. Any that it didn't find in the gap (2) count as at its edge. That missed our pass mark, since it lacked over a fifth of the levels. It gave no value for 1 more. For impurities of all sorts it missed our pass mark in Ge, since it lacked over a fifth of the levels and it often mistook the change from one guest to another: 30 levels were 23% of the gap off on average, and mostly too high. The tests of the method as it's run here weren't blind: the calculation, and our rules for which values count, were refined after results on those cases had been seen, though nothing was fitted to them."}, "values": {"host_band_gap_eV": 0.59, "stable_charges": [3, -1], "further_charges_may_be_stable": true, "transition_levels": [{"charges": "+3/-1", "above_valence_band_eV": 0.32, "below_conduction_band_eV": 0.27}]}, "second_code": {"method": "For a random sample, VASP repeated this study in DD-RSH-CAM with its own PAW files, from the same structures of r²SCAN's, which it relaxed. It shares the host's gap, the step from the supercell's k-point to the valence-band top, the permittivity and r²SCAN's changes in a larger supercell. It tried only the spins that r²SCAN had, and made no search for a lower state.", "levels_above_valence_band": {"(+3/−1)": {"dft_eV": 0.32, "VASP_eV": 0.33, "difference_as_percent_of_the_gap": 2.2}}}}}, "agreement": "The functionals r²SCAN+rVV10, HSE06 and DD-RSH-CAM agree that this defect can turn positive (a donor level) or negative (an acceptor level), and that it is stable at a charge of +3 and −1. A level counts here however deep it is, and needn't dope the crystal. Further charges may be stable in each. The one level that can be compared is (+3/−1): r²SCAN+rVV10, HSE06 and DD-RSH-CAM put it 49%, 55% and 54% of the way up their gaps, and differ by 6% of the gap. These results aren't independent: the hybrids start from r²SCAN+rVV10's structures and spins, or from each other's, and try no other charge, and r²SCAN+rVV10 takes HSE06's band edges.", "formation_energy_from_the_elements_in_mid_gap": {"about": "The guest comes from its element at 0 K, and any atom that it replaces returns to its own, so no compound limits their chemical potentials. The Fermi level is in the middle of HSE06's gap, and each method has its own lowest charge there. The elements have r²SCAN's structures and magnetic orders in each method, but for weak moments and moves worth under 0.05 eV, and any change that r²SCAN found in a larger supercell is added in each. Unless it's noted otherwise, the r²SCAN and rev-vdW-DF2 values are VASP's, shifted by our DFT code's difference from it on single points in r²SCAN. The HSE06 value comes from the same code and supercells as its levels, with no dispersion forces. The rev-vdW-DF2 value comes from single points in VASP on r²SCAN's structures and spins, at each charge within 0.5 eV of the lowest in r²SCAN. HSE06's and rev-vdW-DF2's formation energies haven't been checked against measurements. The charge in mid-gap is −1 in r²SCAN+rVV10, +3 in HSE06, −1 in rev-vdW-DF2.", "r²SCAN+rVV10": {"program": "VASP, shifted towards our DFT code", "charge": -1, "energy_eV": 2.56}, "HSE06": {"program": "our DFT code", "charge": 3, "energy_eV": 2.49, "by_charge_with_fermi_level_at_valence_band_top_eV": {"+3": 1.29, "−1": 3.04}}, "rev-vdW-DF2": {"program": "VASP, shifted towards our DFT code", "charge": -1, "energy_eV": 2.45}, "agreement": {"on_the_sign": "they agree", "spread_eV": 0.11, "spread_as_percent_of_the_mean_size": 4}}, "explaining_quantities": {"about": "These are for the first supercell, and the charges that came out stable, except those whose energy is only an estimate. Each functional relaxes from the last one's structure, and stops once it's predicted to gain under 8 meV more (16 in r²SCAN, after its first step), so distances may be a few hundredths of an Å off its own minimum, or still the last one's. One k-point can split bonds that should be equal, by as much as 6% for a soft centre in a narrow gap, and so a splitting of that size doesn't show a real distortion. A guest's move off its site may be false too. Orbitals are Kohn–Sham ones at the supercell's one k-point, which misses the band edges, and count from that functional's own valence-band top with no correction for the cell's charge, so they aren't transition levels. The nearest atoms needn't all be bonded.", "host_band_edges_on_r²SCAN+rVV10's_structure_with_the_mean_potentials_aligned": {"r²SCAN+rVV10": {"valence_band_top_eV": 0.0, "conduction_band_bottom_eV": 0.6}, "HSE06": {"valence_band_top_eV": -0.15, "conduction_band_bottom_eV": 0.66}}, "host_static_permittivity_in_r²SCAN_principal_values": [217.1, 217.1, 217.1], "r²SCAN+rVV10": {"moments_and_shares": "within VASP's atomic spheres", "by_charge": {"+3": {"nearest_atoms_Å": {"S": [2.06, 2.08, 2.08], "Pb": [2.68]}, "largest_move_of_a_host_atom_Å": 1.7, "the_cell's_moment_μB": 0, "highest_filled_orbital": {"eV": -0.46, "percent_on_the_guest": 0}, "lowest_empty_orbital": {"eV": 0.83, "percent_on_the_guest": 3}}, "-1": {"nearest_atoms_Å": {"S": [2.05], "Pb": [2.7, 2.71, 2.71]}, "largest_move_of_a_host_atom_Å": 1.16, "the_cell's_moment_μB": 0, "highest_filled_orbital": {"eV": 0.08, "percent_on_the_guest": 16}, "lowest_empty_orbital": {"eV": 0.96, "percent_on_the_guest": 1}}}}, "HSE06": {"moments_and_shares": "Hirshfeld's and Voronoi's, in our DFT code", "by_charge": {"+3": {"nearest_atoms_Å": {"S": [2.07, 2.08, 2.08], "Pb": [2.65]}, "largest_move_of_a_host_atom_Å": 1.71, "the_cell's_moment_μB": 0, "highest_filled_orbital": {"eV": -0.51, "percent_on_the_guest": 0}, "lowest_empty_orbital": {"eV": 1.09, "percent_on_the_guest": 3}}, "-1": {"nearest_atoms_Å": {"S": [2.06], "Pb": [2.7, 2.7, 2.71]}, "largest_move_of_a_host_atom_Å": 1.17, "the_cell's_moment_μB": 0, "highest_filled_orbital": {"eV": 0.01, "percent_on_the_guest": 20}, "lowest_empty_orbital": {"eV": 1.18, "percent_on_the_guest": 1}}}}, "DD-RSH-CAM": {"moments_and_shares": "Hirshfeld's and Voronoi's, in our DFT code", "by_charge": {"+3": {"nearest_atoms_Å": {"S": [2.06, 2.08, 2.08], "Pb": [2.69]}, "largest_move_of_a_host_atom_Å": 1.71, "the_cell's_moment_μB": 0, "highest_filled_orbital": {"eV": -0.54, "percent_on_the_guest": 0}, "lowest_empty_orbital": {"eV": 0.91, "percent_on_the_guest": 3}}, "-1": {"nearest_atoms_Å": {"S": [2.06], "Pb": [2.71, 2.72, 2.72]}, "largest_move_of_a_host_atom_Å": 1.16, "the_cell's_moment_μB": 0, "highest_filled_orbital": {"eV": -0.06, "percent_on_the_guest": 19}, "lowest_empty_orbital": {"eV": 0.99, "percent_on_the_guest": 1}}}}}, "structure": {"host": {"relaxed_in": "r²SCAN+rVV10", "relaxed_by": "our DFT code", "cell": {"a": 5.942}, "sites": [["Pb", "4a", 0, 0, 0], ["S", "4b", 0.5, 0.5, 0.5]], "starting_structure": "a measured one from the Crystallography Open Database"}, "defect_in_r²SCAN+rVV10": {"supercell_vectors_Å": [[8.913, 0.0, -8.913], [0.0, 8.913, -8.913], [8.913, 8.913, 0.0]], "the_16_nearest_atoms_from_the_guest_by_charge_Å": {"+3": [["S", 0.48, -1.95, -0.48], ["S", 0.43, 0.39, 2.0], ["S", -2.0, 0.39, -0.44], ["Pb", 1.54, 1.58, -1.52], ["Pb", -2.52, 0.52, 2.53], ["Pb", 0.59, -2.57, 2.5], ["Pb", -2.5, -2.58, -0.58], ["S", 0.47, 0.37, -3.81], ["S", 3.83, 0.35, -0.47], ["S", 0.39, 3.85, -0.42], ["S", -2.38, -2.43, 2.37], ["Pb", -2.39, 3.57, -0.57], ["Pb", 0.58, 3.58, 2.38], ["Pb", -2.37, 0.51, -3.64], ["Pb", 3.64, 0.52, 2.37], ["Pb", 0.58, -2.45, -3.64]], "-1": [["S", -1.25, 0.97, 1.3], ["Pb", -0.53, 0.56, -2.59], ["Pb", 2.59, 0.54, 0.61], ["Pb", -0.52, -2.59, 0.62], ["S", 2.52, 0.45, -2.5], ["Pb", -0.43, 3.54, 0.48], ["S", 2.48, -2.56, 0.49], ["S", -0.52, -2.56, -2.51], ["Pb", -3.79, 0.42, 0.5], ["Pb", -0.5, 0.42, 3.85], ["S", 2.31, 0.47, 3.47], ["Pb", 2.46, -2.47, -2.39], ["S", -3.46, 0.48, -2.43], ["S", 2.44, 3.49, 0.52], ["S", -0.57, 3.5, -2.48], ["S", -0.58, -2.48, 3.52]]}}}, "notes": {"on all the methods": ["Charges from +3 to −3 were calculated, in a supercell of 54 atoms whose images lie 12.6 Å apart. There, at one mean-value k-point, away from Γ, VASP relaxed 135 defect structures with PBEsol, and then, with r²SCAN+rVV10, the best at each charge that the defect held. A relaxation stops, often at its first step in the second functional, once it is predicted to gain under 4 meV more in the first or 8 meV in the second (16 after its first step), and that gain is counted. One that runs out of steps may have up to 50 meV left. The size correction (after Kumagai and Oba) uses a static permittivity of over 200. Of the structures in PBEsol, 96 began from random places, at charges of +3, +1, 0 and −1. An earlier best structure at each such charge was also relaxed further in PBEsol, towards a tolerance of 0.2 meV. Where PBEsol left other forms near the best there, the lowest few were relaxed in r²SCAN+rVV10 too. Last, seven in PBEsol began from the best structure of a nearby charge. That stage found no clearly lower state that is counted. Since the first supercell's size can decide between close structures, six more of them, at charges of 0 and −1, were relaxed in r²SCAN+rVV10 in a larger one too. No clearly lower state came of that.", "Only its likeliest places and some random ones were calculated, so a lower one may have been missed.", "A guest that takes a host atom's site, and leaves that atom between the others, can count as this defect too, but the search often misses such forms. The values aren't compared with those of the two as separate defects, which may cost less.", "Only the nearest neighbours are listed, so longer bonds may be left out.", "Every value leaves out spin–orbit coupling, which in r²SCAN+rVV10 narrows the host's gap by 0.48 eV (82%).", "The host was relaxed with its symmetry kept. On a coarser k-mesh that both codes took, VASP's gap with the supercell's PAW files differs from our DFT code's in HSE06 by +0.011 eV (+1.4%), and in DD-RSH-CAM by +0.051 eV (+8.7%). The conduction-band bottom is set by our DFT code's gap, so depths below it from VASP's cells would change by as much against VASP's own.", "DD-RSH-CAM's share of exact exchange comes from the electronic permittivity in r²SCAN, and wasn't made self-consistent. Fitted to the screening in the random-phase approximation on r²SCAN's bands, its inverse range is 1.22 Å⁻¹.", "Spin–orbit coupling closes the host's gap in r²SCAN, or nearly does, and may invert its bands, so that gap's change may understate how far the edges move.", "The search can still miss a lower structure. In 91 settled defects of a random sample, twelve further random starting structures at each charge that they held lowered the least energy at some Fermi level by over 0.1 eV in 11, in r²SCAN's first supercell. The median of those falls was 0.4 eV (17% of the gap), and the largest 1.9 eV. Counting unstable charges too, 27 of 424 states fell by over 0.1 eV. This record's search had one more round than was tested there, and how often that still misses a structure wasn't measured.", "To scale any error here, 0.1 eV is 12% of this crystal's gap in HSE06. The tests and other runs of ours that the methods' notes cite mostly used earlier builds of the programs."], "on r²SCAN+rVV10": ["Aligned by the mean electrostatic potential, HSE06's valence-band top lies 0.15 eV below r²SCAN+rVV10's, and its conduction-band bottom 0.06 eV above r²SCAN+rVV10's, whose gap is 0.60 eV with the supercell's settings. Unless it is said below, a deep level stays put while those edges move, so its depth changes by that edge's shift.", "With r²SCAN+rVV10, VASP also relaxed the states that are stable or nearly so in a larger supercell, of 128 atoms whose images lie 16.8 Å apart, and corrected them likewise. That changed their energies by +0.07 eV at +3, +0.13 eV at +2, +0.35 eV at +1, +0.20 eV at 0 and +0.13 eV at −1. In that cell they and the perfect crystal were last relaxed with four k-points in place of one, which by itself changed their energies by up to 0.07 eV, except that a state with a trapped or a widely spread carrier kept one, and takes that change from a state without it. The results include those changes, while the structures and the relaxation that follows a capture are the first cell's. Any other charge takes the change of the nearest one that was repeated. Counting from the valence-band top, the first cell alone gave (+3/0) at 0.37 eV; (0/−1) at 0.37 eV. A still larger cell might move the formation energy by up to as much again, either way.", "The level (+3/−1) takes more than one electron at once (negative U), and there the charge +2 lies 0.41 eV higher by a hydrogen-like estimate, +1 lies 0.56 eV higher and 0 lies 0.08 eV higher.", "At a charge of −1, it has 1 S at 2.05 Å, and one S atom has moved 1.2 Å away from it. At a charge of +3, it has 3 S at 2.07 Å, and one Pb atom has moved 1.7 Å away from it.", "At a charge of 0 the defect can capture an electron from the conduction-band bottom, which frees 0.50 eV. The atoms then move, by 6.7 amu^½ Å in mass-weighted distance, and give 0.22 eV to phonons, so the emission peaks at 0.28 eV. Of that relaxation, 0.07 eV is the correction for the cell's size, mostly for the ions' polarisation beyond it. The motion and its forces are only those within the cell. By the forces that set off that motion, the phonons' mean energy is 20 meV. That makes the band 0.16 eV wide at half its height in the cold, and 0.26 eV at 300 K. The two states' parabolas cross 0.09 eV up, which is the classical barrier to capture without light. Any error in HSE06's gap passes into these energies. This capture is at the level (0/−1), 0.31 eV above the valence-band top and 0.50 eV below the conduction-band bottom. That isn't among the levels above, since the state at a charge of 0 misses being stable by 0.08 eV where it comes nearest. In that state, with one unpaired electron and 42% of the atoms' spin on one P and two S, it has 1 S at 2.03 Å, and one S atom has moved 1.0 Å away from it. Stiff modes rule the phonons' mean energy, and far softer ones the atoms' motion, so that Huang–Rhys factor can't be trusted. In our tests of an earlier version of this method in GaN, emission peaks were 0.15 to 0.9 eV too low, or 4 to 26% of its gap.", "The search stops at a charge of +3, though the defect may have more electrons to lose. So a level may be missing, and the formation energy too high where the Fermi level is low.", "These numbers aren't settled, and are only for information. With the Fermi level at the valence-band top, the formation energy came out at 2.75 eV at a charge of +1.", "With the Fermi level at the valence-band top, the formation energy is 6.37 eV at a charge of −3. By these runs that charge is never stable, and in a larger cell the defect may not keep it.", "The chemical potentials rest on energies at 0 K in r²SCAN+rVV10, by our DFT code, of the elements, the host and any competing phases, each relaxed within its symmetry and searched for lower magnetic states in small cells. Those phases were picked from lists of known and predicted crystals by earlier calculations and learned potentials' estimates, so one may have been missed. Unmeasured cells that seem to be only the host with a little of the guest weren't counted."], "on HSE06": ["Our DFT code then relaxed the perfect cell and seven of the defect's structures in HSE06, on the same lattice but without dispersion forces. The perfect cell's atoms hardly moved. The valence-band top is the perfect cell's highest level, moved by HSE06's step from its k-point to the true top, and the gap of 0.8 eV is HSE06's by our DFT code.", "At each structure's end our DFT code searched for a lower electronic state, with the net spin free. The atoms were held in that search, so it can miss a state that is lower only once they have moved. For the states that count it found none more than 0.03 eV lower.", "With r²SCAN+rVV10, VASP also relaxed the states that are stable or nearly so in a larger supercell, of 128 atoms whose images lie 16.8 Å apart, and corrected them likewise. That changed their energies by +0.07 eV at +3, +0.13 eV at +2, +0.35 eV at +1, +0.20 eV at 0 and +0.13 eV at −1. In that cell they and the perfect crystal were last relaxed with four k-points in place of one, which by itself changed their energies by up to 0.07 eV, except that a state with a trapped or a widely spread carrier kept one, and takes that change from a state without it. HSE06 wasn't run in that cell, and its energies at those charges are given the same changes. Any other charge takes the change of the nearest one that was repeated.", "As the Fermi level rises through the gap, the defect's charge goes from +3 to −1. (+3/−1) lies 0.44 eV above the valence-band top and 0.37 eV below the conduction-band bottom. It takes more than one electron at once (negative U), and there the charge +2 lies 0.36 eV higher by a hydrogen-like estimate, +1 lies 0.46 eV higher and 0 lies 0.19 eV higher.", "Counting from the valence-band top, the study from r²SCAN+rVV10's energies, in the same gap, has (+3/−1) at 0.39 eV.", "At a charge of −1, it has 1 S at 2.06 Å, and one S atom has moved 1.2 Å away from it. At a charge of +3, it has 3 S at 2.08 Å, and one Pb atom has moved 1.7 Å away from it.", "The defect's own relaxation in HSE06 gained 0.03 eV at +3, 0.04 eV at +2, 0.02 eV at +1, 0.02 eV at 0, 0.02 eV at −1 and 0.03 eV at −3.", "The following capture's numbers are only for information, and aren't settled, since one of its two states isn't counted as stable. At a charge of 0 the defect can capture an electron from the conduction-band bottom, which frees 0.56 eV. The atoms then move, by 6.0 amu^½ Å in mass-weighted distance, and give 0.27 eV to phonons, so the emission peaks at 0.29 eV. Of that relaxation, 0.08 eV is the correction for the cell's size, mostly for the ions' polarisation beyond it. The motion and its forces are only those within the cell. By the forces that set off that motion, the phonons' mean energy is 20 meV, and so the Huang–Rhys factor is 14. That makes the band 0.17 eV wide at half its height in the cold, and 0.28 eV at 300 K. The two states' parabolas cross 0.08 eV up, which is the classical barrier to capture without light. Any error in HSE06's gap passes into these energies. This capture is at the level (0/−1), 0.25 eV above the valence-band top and 0.56 eV below the conduction-band bottom. That isn't among the levels above, since the state at a charge of 0 misses being stable by 0.19 eV where it comes nearest. In that state, with one unpaired electron and 35% of the atoms' spin on one P and one S, it has 1 S at 2.04 Å, and one S atom has moved 1.0 Å away from it.", "The search stops at a charge of +3, though the defect may have more electrons to lose. So a level may be missing where the Fermi level is low."], "on DD-RSH-CAM": ["Our DFT code then relaxed the perfect cell and seven of the defect's structures in DD-RSH-CAM, on the same lattice but without dispersion forces. The perfect cell's atoms hardly moved. The valence-band top is the perfect cell's highest level, moved by DD-RSH-CAM's step from its k-point to the true top, and the gap of 0.6 eV is DD-RSH-CAM's by our DFT code. DD-RSH-CAM's share of exact exchange falls from 100% at short range to 7% at long range, which is the inverse of the crystal's electronic permittivity, and is half way between at 0.4 Å.", "At each structure's end our DFT code searched for a lower electronic state, with the net spin free. The atoms were held in that search, so it can miss a state that is lower only once they have moved. For the states that count it found none more than 0.03 eV lower.", "With r²SCAN+rVV10, VASP also relaxed the states that are stable or nearly so in a larger supercell, of 128 atoms whose images lie 16.8 Å apart, and corrected them likewise. That changed their energies by +0.07 eV at +3, +0.13 eV at +2, +0.35 eV at +1, +0.20 eV at 0 and +0.13 eV at −1. In that cell they and the perfect crystal were last relaxed with four k-points in place of one, which by itself changed their energies by up to 0.07 eV, except that a state with a trapped or a widely spread carrier kept one, and takes that change from a state without it. DD-RSH-CAM wasn't run in that cell, and its energies at those charges are given the same changes. Any other charge takes the change of the nearest one that was repeated.", "As the Fermi level rises through the gap, the defect's charge goes from +3 to −1. (+3/−1) lies 0.32 eV above the valence-band top and 0.27 eV below the conduction-band bottom. It takes more than one electron at once (negative U), and there the charge +2 lies 0.26 eV higher by a hydrogen-like estimate, +1 lies 0.37 eV higher and 0 lies 0.16 eV higher.", "Counting from the valence-band top, the study from r²SCAN+rVV10's energies, in HSE06's gap of 0.8 eV, has (+3/−1) at 0.39 eV. That puts (+3/−1) 0.42 eV below HSE06's conduction-band bottom.", "At a charge of −1, it has 1 S at 2.06 Å, and one S atom has moved 1.2 Å away from it. At a charge of +3, it has 3 S at 2.07 Å, and one Pb atom has moved 1.7 Å away from it.", "The defect's own relaxation in DD-RSH-CAM gained 0.02 eV at +3, 0.04 eV at +2, 0.01 eV at +1, 0.02 eV at 0, 0.01 eV at −1 and 0.02 eV at −3.", "The following capture's numbers are only for information, and aren't settled, since one of its two states isn't counted as stable. At a charge of 0 the defect can capture an electron from the conduction-band bottom, which frees 0.42 eV. The atoms then move, by 4.9 amu^½ Å in mass-weighted distance, and give 0.24 eV to phonons, so the emission peaks at 0.19 eV. Of that relaxation, 0.07 eV is the correction for the cell's size, mostly for the ions' polarisation beyond it. The motion and its forces are only those within the cell. By the forces that set off that motion, the phonons' mean energy is 18 meV, and so the Huang–Rhys factor is 13. That makes the band 0.15 eV wide at half its height in the cold, and 0.26 eV at 300 K. The two states' parabolas cross 0.04 eV up, which is the classical barrier to capture without light. Any error in DD-RSH-CAM's gap passes into these energies. This capture is at the level (0/−1), 0.16 eV above the valence-band top and 0.42 eV below the conduction-band bottom. That isn't among the levels above, since the state at a charge of 0 misses being stable by 0.16 eV where it comes nearest. In that state, with one unpaired electron and 40% of the atoms' spin on one P and two S, it has 1 S at 2.04 Å, and one S atom has moved 1.0 Å away from it.", "The search stops at a charge of +3, though the defect may have more electrons to lose. So a level may be missing where the Fermi level is low."]}, "run_times": ["HSE06 single point, with a search for lower states, in our DFT code, 2 runs (54 to 55 atoms): 150 to 236 s each on 8 vCPUs (AMD EPYC, Intel Xeon).", "HSE06 relaxation, with a search for lower states, in our DFT code, 9 runs (54 to 55 atoms): 85 to 2,303 s each on 8 vCPUs (AMD EPYC, Intel Xeon).", "HSE06 band edges of the host in our DFT code (2 atoms): 5 s on 16 vCPUs (AMD EPYC).", "DD-RSH-CAM single point, with a search for lower states, in our DFT code, 2 runs (54 to 55 atoms): 185 to 211 s each on 8 vCPUs (AMD EPYC, Intel Xeon).", "DD-RSH-CAM relaxation, with a search for lower states, in our DFT code, 9 runs (54 to 55 atoms): 161 to 1,561 s each on 8 vCPUs (AMD EPYC, Intel Xeon).", "DD-RSH-CAM band edges of the host in our DFT code (2 atoms): 6 s on 16 vCPUs (AMD EPYC).", "HSE06 single point of a reference in our DFT code (4 atoms): 9 s on 8 vCPUs (AMD EPYC).", "r²SCAN+rVV10 single point, with a search for lower states, in our DFT code, 3 runs (54 to 55 atoms): 29 to 49 s each on 8 vCPUs (AMD EPYC, Intel Xeon).", "r²SCAN+rVV10 single point of a reference in our DFT code (4 atoms): 6 s on 8 vCPUs (Intel Xeon)."]}